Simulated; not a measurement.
{"formula": "SrCl2", "space_group": "Fm-3m", "property": "relaxed structure and ground state", "method": {"name": "r²SCANh", "program": "dft", "in_general": "The crystal is relaxed with density functional theory in a plane-wave PAW code, using r²SCANh, a hybrid of r²SCAN with a tenth of exact exchange, with spin. DFT starts from a learned potential's guess (PET-MAD or PET-OMat) where that lies near the starting structure, and from the starting structure too where the guess goes far. A few collinear magnetic orders are tried wherever a moment survives, and the relaxation keeps the starting symmetry unless such an order lowers it. All this is at 0 K, for perfectly ordered crystals, without zero-point energy, spin–orbit coupling, a Hubbard U or long-range dispersion forces. Here r²SCAN relaxes each crystal first and searches its magnetic orders. r²SCANh then relaxes it again on a coarser k-mesh, and its energy is corrected to the usual mesh by the change that r²SCAN shows between the two. That leaves an error of about 2 meV per atom in an insulator, and up to 20 in a metal. Where both functionals give a crystal no moments and a gap of over 0.15 eV, and r²SCAN shows that the coarser mesh displaces its structure, that is corrected in the same way."}, "values": {"volume_Å3_per_atom": 28.52, "density_g_per_cm3": 3.08, "formation_energy_eV_per_atom": -2.874, "band_gap_eV": 6.61, "least_direct_gap_eV": 6.73, "magnetic_order": "none"}, "structure": {"cell": {"a": 6.995}, "sites": [["Sr", "4a", 0, 0, 0], ["Cl", "8c", 0.25, 0.25, 0.25]], "relaxed_in": "r²SCANh", "starting_structure": "a measured one from the Crystallography Open Database", "before_relaxation": {"space_group": "Fm-3m", "cell": {"a": 6.971}, "sites": [["Sr", "4a", 0, 0, 0], ["Cl", "8c", 0.25, 0.25, 0.25]]}}, "measured": ["Measured at an unlisted temperature: a = 6.971 Å (Brauer and Müller, Zeitschrift für anorganische und allgemeine Chemie 295, 218, 1958; COD 1541509). The relaxed volume is 1.0% larger."], "notes_on_the_results": {"notes": ["Relaxed SrCl₂: space group Fm-3m, 3 atoms in the primitive cell, 28.52 Å³ per atom, 3.08 g/cm³", "Neighbours: Sr has 8 Cl at 3.03 Å [SrCl₈ cube]. Cl has 4 Sr at 3.03 Å.", "Formation energy: −2.874 eV per atom, from fcc Sr (space group Fm-3m, ferromagnetic in the lowest state that our search found in r²SCANh, unlike the real metal; the moments lower it by about 15 meV per atom) and Cl₂ molecules.", "Magnetism: no moments.", "r²SCAN had relaxed the crystal to 28.52 Å³ per atom.", "Band gap (r²SCANh): 6.61 eV, indirect, from X to Γ. The least direct gap is 6.73 eV, at X. On this structure r²SCAN's gap is 5.94 eV, and its least direct gap is 5.99 eV."]}, "run_times": {"this_calculation": ["r²SCAN single point, 3 runs (3 atoms): from 1 s (4×4×4 k-mesh) to 4 s (432 k-points) on 4 vCPUs, summing to 8 s.", "r²SCAN relaxation (3 atoms, 5×5×5 k-mesh, 3 steps): 6 s on 4 vCPUs (Intel Xeon).", "r²SCANh relaxation (3 atoms, 4×4×4 k-mesh, 2 steps): 8 s on 16 vCPUs (Intel Xeon).", "r²SCAN single point with band energies, 2 runs (3 atoms, 5×5×5 k-mesh): 1 s (bands at 18 k-points) and 2 s (bands at 47 k-points) on 4 vCPUs (Intel Xeon).", "r²SCANh single point (3 atoms, 4×4×4 k-mesh): 3 s on 16 vCPUs (Intel Xeon).", "Together these used 4.1 vCPU-minutes."]}}